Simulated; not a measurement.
{"formula": "VTeI", "space_group": "P2_1/m", "property": "effective masses", "method": {"name": "r²SCAN+rVV10 without spin–orbit coupling or phonons, as the bare bands' conductivity masses, averaged over each edge's carriers at 300 K", "program": "The DFT code and BoltzTraP2 26.3.1"}, "notes": ["The layers lie in the ab plane.", "A carrier's mass is the harmonic mean over directions.", "The distance to the next band is the least at one k-point, among the states within 0.1 eV of the edge.", "A density-of-states mass is that of one band with both spins which would hold as many carriers.", "Spin–orbit coupling on its heavy atoms can change the masses markedly.", "The moments are held in their order, which a real crystal may have lost at 300 K. Another order, even of nearly the same energy, can halve or double a heavy mass.", "Coordinates of k are in the reciprocal axes of the conventional cell.", "The remaining notes are on the crystal's structure and ground state.", "Without a U, the gap in r²SCAN+rVV10 of a compound with moments on an open d shell can be several times too narrow.", "r²SCAN+rVV10 can choose the wrong magnetic order, or give one to a crystal that really has none."], "caution": "Some of these results are doubtful; see the notes after them.", "values": {"electron_mass_mₑ": 4.1, "electron_masses_by_direction_mₑ": {"at 15° from c": 3.4, "along b": 4.3, "at 15° from the normal to the bc plane": 5.1}, "electron_mass_within_layers_mₑ": 4.6, "electron_density_of_states_mass_mₑ": 4.7, "effective_density_of_conduction_states_at_300_K_per_cm3": 2.6e+20, "conduction_bottom_at": "near k = (0.5, 0.41, 0)", "distance_to_the_next_conduction_band_of_its_spin_eV": 0.0, "distance_to_the_conduction_bottom_of_the_other_spin_eV": 0.66, "hole_mass_mₑ": 1.4, "hole_masses_by_direction_mₑ": {"at 15° from c": 0.96, "along b": 1.1, "at 15° from the normal to the bc plane": 5.4}, "hole_mass_within_layers_mₑ": 1.7, "hole_density_of_states_mass_mₑ": 1.1, "effective_density_of_valence_states_at_300_K_per_cm3": 3e+19, "valence_top_at": "zone-boundary point k = (0.5, 0, −0.5)", "distance_to_the_next_valence_band_of_its_spin_eV": 0.33, "distance_to_the_valence_top_of_the_other_spin_eV": 0.24}, "structure": {"cell": {"a": 6.608, "b": 3.934, "c": 6.716, "beta": 90.68}, "sites": [["V", "2e", 0.2057, 0.25, 0.4987], ["Te", "2e", 0.9129, 0.25, 0.7593], ["I", "2e", 0.5816, 0.25, 0.2745]], "relaxed_in": "r²SCAN+rVV10", "starting_structure": "a calculated one from the Alexandria database"}, "ground_state": {"method": "r²SCAN+rVV10", "program": "dft", "energy_above_hull_meV_per_atom": 58, "magnetic_order": "ferromagnetic"}, "notes_on_the_results": {"notes": ["HSE06 puts the conduction bottom at zone-boundary point k = (0.5, 0, 0), so the electrons' masses may differ from these.", "The gap of these bands, 0.56 eV, is well under HSE06's, 1.00, but HSE06 can overstate the gaps of such compounds, so either may be the nearer.", "The real crystal may be a metal, without these band edges."], "on_the_method": {"known_error": "We have no test on magnets or on bands as narrow as its electrons', whose masses depend strongly on the functional, and whose real carriers often hop as small polarons."}}, "run_times": {"this_property": ["r²SCAN+rVV10 single point with band energies, 6 runs (6 atoms, 224 k-points, spin-polarised): from 12 s (bands at 91 k-points) to 20 s (bands at 320 k-points) on 16 vCPUs (Intel Xeon), summing to 1.7 min.", "BoltzTraP2, band interpolation and Boltzmann transport (6 atoms, 7 bands, 598 irreducible k-points): 8 s on 4 vCPUs (Intel Xeon).", "Together these used 28 vCPU-minutes."]}}